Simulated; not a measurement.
{"formula": "C6H6O2S", "space_group": "P2_1/c", "property": "orbital make-up of the electronic states", "method": {"name": "r²SCAN+rVV10, with Löwdin's projections of the states", "program": "our DFT code", "known_error": "In our tests on 61 crystals, our DFT code and VASP agreed within 0.05 eV on a centre and 1 point on a share nine times in ten, but another choice of orbitals often changes a share by 10 to 60% of itself, and typically moves a centre by 0.1 eV, or by 0.3 for an early metal's d and 0.7 for a metal's p."}, "notes": ["Our DFT code projects the states on free atoms' orbitals, made orthogonal by Löwdin's method, and our own script averages over energy, so counts and shares are approximate.", "A shell's centre is the mean energy of the middle 80% of its filled states, over all its element's atoms, and its marks are the means around their 10% and 90% points. Its count includes its share of the bonds, so a formally empty shell has one too.", "What a shell has below the lowest energy that is counted, as in the 2s bands of N, O and F, is left out, so its count can be short.", "Energies are from the valence-band top, and states are counted down to −12 eV. A shell may have gaps between its marks, so its centre is a mean and needn't be a level. Weight in a distant band can pull a mark far out, and the centre too.", "The shares of the highest filled and the lowest empty state are means over any states that are degenerate with them. Those within 0.3 eV can differ, since a flatter band nearby can outweigh that state.", "The rest of the states lies in shells that aren't named, such as most elements' outer s, or in no orbital, as between the atoms.", "The remaining notes are on the crystal's structure and ground state.", "In a crystal of molecules, the gap in r²SCAN+rVV10 was typically 35 to 45% narrower than by G₀W₀ in our tests."], "values": {"filled_shells": {"C 2p": {"electrons_per_atom": 2.5, "centre_eV": -5.49, "lower_mark_eV": -9.2, "upper_mark_eV": -1.7}, "H 1s": {"electrons_per_atom": 0.6, "centre_eV": -5.94, "lower_mark_eV": -9.1, "upper_mark_eV": -3.7}, "O 2p": {"electrons_per_atom": 4.0, "centre_eV": -5.64, "lower_mark_eV": -8.9, "upper_mark_eV": -2.2}, "S 3p": {"electrons_per_atom": 4.4, "centre_eV": -1.37, "lower_mark_eV": -4.8, "upper_mark_eV": -0.1}}, "shares_within_0.3_eV_of_the_valence_band_top_percent": {"S 3p": 71, "C 2p": 17, "O 2p": 9, "H 1s": 1, "the rest": 3}, "shares_within_0.3_eV_of_the_conduction_band_bottom_percent": {"C 2p": 62, "S 3p": 18, "O 2p": 13, "H 1s": 3, "the rest": 4}, "shares_of_the_highest_filled_state_percent": {"S 3p": 88, "C 2p": 7, "O 2p": 1, "H 1s": 1, "the rest": 3}, "shares_of_the_lowest_empty_state_percent": {"C 2p": 63, "S 3p": 15, "O 2p": 14, "H 1s": 5, "the rest": 4}}, "structure": {"cell": {"a": 5.329, "b": 8.504, "c": 13.486, "beta": 99.88}, "sites": [["C", "4e", 0.0661, 0.1331, 0.3066], ["C", "4e", 0.0756, 0.7164, 0.5335], ["C", "4e", 0.1269, 0.1819, 0.4797], ["C", "4e", 0.1353, 0.7321, 0.2117], ["C", "4e", 0.2204, 0.6877, 0.6315], ["C", "4e", 0.2941, 0.1435, 0.5755], ["H", "4e", 0.1453, 0.0677, 0.2503], ["H", "4e", 0.224, 0.1958, 0.639], ["H", "4e", 0.2312, 0.7527, 0.7885], ["H", "4e", 0.2863, 0.575, 0.4791], ["H", "4e", 0.3106, 0.0164, 0.5863], ["H", "4e", 0.4859, 0.1884, 0.5742], ["O", "4e", 0.1398, 0.6437, 0.4531], ["O", "4e", 0.1921, 0.1061, 0.3996], ["S", "4e", 0.4707, 0.5642, 0.6459]], "relaxed_in": "r²SCAN+rVV10", "starting_structure": "a measured one from the Crystallography Open Database"}, "ground_state": {"method": "r²SCAN+rVV10", "program": "our DFT code", "energy_above_hull_meV_per_atom": 239, "magnetic_order": "none"}, "run_times": {"this_property": ["Our DFT code, r²SCAN+rVV10 single point with density of states (60 atoms, 45 k-points, 385-point k-mesh for the density of states): 80 s on 16 vCPUs (AMD EPYC)."]}}